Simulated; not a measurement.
{"formula": "MgRhAsO6", "space_group": "P-31c", "property": "Bader charges", "method": {"name": "r²SCAN, with Bader's analysis of the density", "program": "our DFT code", "known_error": "In our tests on over 100 crystals, our DFT code's and VASP's mean charges of an element differed by 0.01 e in the median, and by about 0.3 e at most, in perchlorates, where our DFT code's match a calculation with all the electrons."}, "notes": ["A Bader charge is not an oxidation state: in a salt it's usually smaller, and in an alloy it also counts how the atoms share the space.", "Our own script averages the atoms' charges, and gives any maximum of the density on a bond between two like atoms of a non-metal or metalloid to those atoms.", "The remaining notes are on the crystal's structure and ground state.", "r²SCAN can choose the wrong magnetic order, or give one to a crystal that really has none."], "caution": "The crystal's structure or ground state is in some doubt; see the notes after the results.", "structure": {"cell": {"a": 4.935, "c": 8.867}, "sites": [["Mg", "2b", 0, 0, 0], ["Rh", "2c", "1/3", "2/3", 0.25], ["As", "2d", "2/3", "1/3", 0.25], ["O", "12i", 0.0179, 0.3622, 0.6362]], "relaxed_in": "r²SCAN", "starting_structure": "a calculated one from the Alexandria database"}, "values": {"mean_charges_e": {"Mg": 1.78, "Rh": 1.79, "As": 2.86, "O": -1.07}, "mean_basin_volumes_Å3": {"Mg": 4.9, "Rh": 10.3, "As": 5.8, "O": 12.1}}, "ground_state": {"method": "r²SCAN", "program": "our DFT code", "energy_above_hull_meV_per_atom": 101, "magnetic_order": "antiferromagnetic"}, "notes_on_the_results": {"notes": ["The remaining notes are on the crystal's structure and ground state.", "Without a U, the gap in r²SCAN of a compound with moments on an open d shell can be several times too narrow.", "The ground state leaves out spin–orbit coupling, which is strong on Rh, and can change or remove the moments, and with them the order and any gap."]}, "run_times": {"this_property": ["Our DFT code, r²SCAN single point with Bader charges (18 atoms, 320 k-points, spin-polarised): 35 s on 16 vCPUs (AMD EPYC)."]}}